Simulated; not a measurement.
{"formula": "Ca2PtAu", "space_group": "P2_1/m", "property": "Bader charges", "method": {"name": "r²SCAN, with Bader's analysis of the density", "program": "our DFT code", "known_error": "In our tests on over 100 crystals, our DFT code's and VASP's mean charges of an element differed by 0.01 e in the median, and by about 0.3 e at most, in perchlorates, where our DFT code's match a calculation with all the electrons."}, "notes": ["A Bader charge is not an oxidation state: in a salt it's usually smaller, and in an alloy it also counts how the atoms share the space.", "Our own script averages the atoms' charges, and gives any maximum of the density on a bond between two like atoms of a non-metal or metalloid to those atoms.", "Electrons between the atoms, as in an electride, count as an atom's unless the density has a maximum there.", "The values leave out spin–orbit coupling."], "values": {"mean_charges_e": {"Ca": 1.4, "Pt": -1.59, "Au": -1.21}, "mean_basin_volumes_Å3": {"Ca": 14.1, "Pt": 34.4, "Au": 33.0}}, "structure": {"cell": {"a": 5.788, "b": 4.438, "c": 7.935, "beta": 110.36}, "sites": [["Ca", "2e", 0.2113, 0.25, 0.4343], ["Ca", "2e", 0.2269, 0.25, 0.9245], ["Pt", "2e", 0.6529, 0.25, 0.2898], ["Au", "2e", 0.666, 0.25, 0.7891]], "relaxed_in": "r²SCAN", "starting_structure": "a calculated one from the Alexandria database"}, "ground_state": {"method": "r²SCAN", "program": "our DFT code", "energy_above_hull_meV_per_atom": 0, "magnetic_order": "none"}, "run_times": {"this_property": ["Our DFT code, r²SCAN single point with Bader charges (8 atoms, 490 k-points): 14 s on 16 vCPUs (AMD EPYC)."]}}